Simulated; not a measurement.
{"formula": "C12H16Cl2N2Si", "space_group": "P-1", "property": "Bader charges", "method": {"name": "r²SCAN+rVV10, with Bader's analysis of the density", "program": "our DFT code", "known_error": "In our tests on over 100 crystals, our DFT code's and VASP's mean charges of an element differed by 0.01 e in the median, and by about 0.3 e at most, in perchlorates, where our DFT code's match a calculation with all the electrons."}, "notes": ["Sites are numbered by element in the order of the structure's list, and are given only where an element's atoms differ by 0.05 e or more.", "A Bader charge is not an oxidation state: in a salt it's usually smaller, and in an alloy it also counts how the atoms share the space.", "Our own script averages the atoms' charges, and gives any maximum of the density on a bond between two like atoms of a non-metal or metalloid to those atoms.", "The remaining notes are on the crystal's structure and ground state.", "In a crystal of molecules, the gap in r²SCAN+rVV10 was typically 35 to 45% narrower than by G₀W₀ in our tests."], "values": {"mean_charges_e": {"N": -1.51, "H": -0.02, "Si": 2.93, "C": 0.16, "Cl": -0.78}, "charges_of_unlike_sites_e": {"H1": 0.09, "H2": -0.69, "H3": 0.05, "H4": 0.11, "H5": 0.09, "H6": 0.03, "H7": 0.11, "H8": 0.05, "C1": 0.51, "C2": -0.03, "C3": -0.01, "C4": 0.03, "C5": -0.03, "C6": 0.5}, "mean_basin_volumes_Å3": {"N": 12.3, "H": 6.6, "Si": 4.0, "C": 10.2, "Cl": 32.6}}, "structure": {"cell": {"a": 5.911, "b": 7.277, "c": 8.363, "alpha": 67.12, "beta": 77.63, "gamma": 79.59}, "sites": [["N", "2i", 0.2506, 0.8695, 0.8712], ["H", "2i", 0.0529, 0.93, 0.6789], ["H", "2i", 0.1654, 1.002, 0.1094], ["H", "2i", 0.1741, 0.7016, 0.478], ["H", "2i", 0.2151, 0.3752, 0.0992], ["H", "2i", 0.27, 0.3935, 0.3801], ["H", "2i", 0.3274, 0.9125, 0.3577], ["H", "2i", 0.4655, 0.7977, 0.0568], ["H", "2i", 0.4787, 0.6717, 0.4041], ["Si", "1a", 0, 0, 0], ["C", "2i", 0.2192, 0.8599, 0.7209], ["C", "2i", 0.339, 0.7615, 0.4578], ["C", "2i", 0.3736, 0.3078, 0.1543], ["C", "2i", 0.386, 0.7668, 0.6243], ["C", "2i", 0.4058, 0.3181, 0.3102], ["C", "2i", 0.4503, 0.7872, 0.9338], ["Cl", "2i", 0.0905, 0.3102, 0.8008]], "relaxed_in": "r²SCAN+rVV10", "starting_structure": "a measured one from the Crystallography Open Database"}, "ground_state": {"method": "r²SCAN+rVV10", "program": "our DFT code", "energy_above_hull_meV_per_atom": 190, "magnetic_order": "none"}, "notes_on_the_results": {"notes": ["The remaining notes are on the crystal's structure and ground state.", "Its volume ends 6% smaller than in the measured structure from which it began. The calculation leaves out thermal and zero-point expansion."]}, "run_times": {"this_property": ["Our DFT code, r²SCAN+rVV10 single point with Bader charges (33 atoms, 140 k-points): 36 s on 16 vCPUs (Intel Xeon)."]}}